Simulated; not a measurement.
{"material": "amorphous SiO₂/largely crystalline HfO₂ with an oxide layer of 75% Ac and 25% Eu", "family": "dipole layers between amorphous silica and largely crystalline hafnia", "design": {"dopant": "Eu", "codopant": "Ac", "share": 75}, "added_cations_1e14_per_cm2": {"Ac": 5.44, "Eu": 1.81}, "method": "Learned potentials made this structure. NEP89 quenched the two films, and PET-MAD relaxed them, and then, with every mass set to 25 u, melted the middle of the stack at 5000 K, held it at 3200 K for 4.5 ps, cooled it to 1400 K in 9 ps and then to 100 K, and relaxed it. r²SCAN in VASP at 420 eV (PAW, Γ point, dipole correction) then relaxed it for up to 12 steps, towards 0.12 eV/Å. Atoms tagged 0 stayed where the potentials put them, and those tagged 2 moved as one body. A threshold shift is the vacuum step of a blank, which is the same stack with a layer of HfO₂, less this stack's. The learned potential is poor for open 4f shells, so it melted Y in place of Eu, and only the DFT relaxation tells the two apart. There Eu is trivalent, with its 4f electrons held in the core, so their levels are left out of the gap. Our DFT code has no PAW file of Eu, Gd or Yb with 4f in the core, so VASP calculated these cells. The undoped ones are our DFT code's.", "check_against_measurements": "This method missed its check: for six elements, differences between mean shifts were 0.32 V off, where 0.25 was allowed and predicting no change gives 0.44. That supports a large change's direction, and not its size. The other quantities are unchecked. No measured shift was compared for Ac. No measured shift was compared for Eu.", "limits": "There is no silicon channel, gate metal or fixed charge, and the layer was put at the interface by hand. The potentials have no explicit long-range electrostatics. PET-MAD's energies favour large dipoles more than r²SCAN's do, so it probably exaggerates differences between layers. The slab's free faces can set its gap. The melt's height is fixed by an assumed volume for each oxide, which the added thickness mostly repeats.", "note": "This is one small glass. Its step scatters from glass to glass by 0.6 to 1.2 V, depending on the layer, so only the mean of many is a prediction. A state's shares are of its weight inside VASP's PAW spheres, and another division would give other shares.", "zero_of_the_shifts": "The blank only adds HfO₂ to HfO₂, which should shift nothing, yet its vacuum step lies 0.26 ± 0.05 V from that of the stack with no layer, for an unknown cause. So the zero of these shifts is unsure by about that much, and those from the blank were mostly more negative than the measured ones.", "threshold_shift_of_all_cells_V": {"mean": -0.591, "standard_error": 0.068, "cells": 127, "mean_from_the_stack_with_no_layer": -0.326}, "r2SCAN": {"vacuum_step_hafnia_less_silica_eV": -1.234, "slab_gap_eV": 4.035, "highest_filled_state_shares": {"O": 0.9, "Si": 0.0, "Hf": 0.04, "Ac": 0.05, "Eu": 0.01}, "lowest_empty_state_shares": {"O": 0.13, "Si": 0.0, "Hf": 0.87, "Ac": 0.0, "Eu": 0.0}, "threshold_shift_V": -0.766, "largest_force_left_eV_per_angstrom": 0.407, "dopants": {"Ac": {"effective_coordination_number": 5.61, "oxygen_bond_angstrom": 2.525, "share_of_its_oxygens_on_Si": 0.23, "share_of_its_oxygens_on_Hf": 0.69}, "Eu": {"effective_coordination_number": 4.78, "oxygen_bond_angstrom": 2.229, "share_of_its_oxygens_on_Si": 0.2, "share_of_its_oxygens_on_Hf": 0.7}}, "Si_O_Si_bridges": 45, "oxygens_on_one_Si": 6, "O_O_bonds": 0}, "HSE06_on_that_structure": {"slab_gap_eV": 5.1}, "structure_from_the_learned_potentials": {"cell_angstrom": [10.5, 10.5, 30.0], "elements": "O O O O Si O O Si O O O Si O O Si O O Si O O O O O O O O O O Si O Si O Si O O Si O Si O O O O Si O Si O O Si O O Si Si Si O O Si O O O O O Si Si O Si Si O Si Si Si O O O O O O O O O O O Hf Hf O Hf Hf O O O O O O O O O O O O O Hf O Hf O Hf O O O Hf O O O O Hf O O O O O Hf O Hf O Hf Hf Hf Hf Hf Hf Hf Hf O O O Hf Hf O O Hf O O O Hf O Hf Ac O O O Ac Ac Eu Ac Ac O Eu O O O Ac O O O O O", "tags": "10111101010011110011001101001001100010001001010101010111000000010100100111211111222121211122212122222212121112221111221211211111212212222222111211111111111111111111", "positions_angstrom": [[1.281, 2.196, 9.786], [8.316, 8.392, 5.624], [5.4, 3.779, 11.682], [0.14, 2.747, 12.141], [1.566, 2.429, 11.342], [8.974, 4.71, 12.643], [6.318, 6.711, 5.446], [6.137, 2.333, 11.694], [1.421, 1.264, 5.7], [6.27, 9.658, 10.59], [6.534, 1.057, 6.125], [5.37, 5.598, 6.137], [3.796, 10.03, 10.21], [4.071, 5.195, 9.942], [8.646, 7.426, 11.006], [2.674, 3.576, 11.63], [9.181, 1.003, 5.766], [1.27, 0.757, 8.997], [4.634, 7.949, 11.613], [6.399, 9.004, 13.288], [0.269, 9.429, 5.9], [5.67, 9.144, 5.932], [7.087, 7.238, 11.418], [3.328, 7.534, 9.282], [2.613, 5.385, 7.741], [7.828, 2.468, 11.851], [7.86, 4.992, 8.302], [8.038, 2.604, 7.482], [4.008, 4.606, 11.472], [3.978, 0.631, 5.9], [2.709, 4.539, 6.356], [9.243, 6.258, 10.104], [3.483, 8.485, 10.582], [3.137, 3.019, 6.654], [5.168, 0.045, 8.198], [8.206, 8.943, 8.525], [0.953, 10.156, 10.153], [0.126, 0.5, 6.283], [1.202, 4.577, 5.764], [2.591, 0.856, 8.07], [2.17, 1.054, 11.975], [9.595, 8.329, 7.946], [6.825, 8.054, 6.207], [3.758, 5.553, 12.751], [2.78, 1.459, 6.569], [5.66, 1.642, 10.267], [8.992, 4.563, 5.962], [9.171, 3.406, 11.705], [10.44, 6.802, 5.972], [9.022, 6.226, 14.742], [10.389, 5.257, 6.445], [1.419, 10.102, 11.743], [3.793, 6.082, 8.581], [9.51, 7.363, 12.382], [9.351, 3.691, 10.129], [6.169, 8.524, 11.778], [3.939, 5.173, 5.469], [8.042, 10.459, 7.959], [7.034, 8.044, 7.836], [0.086, 0.824, 7.896], [4.993, 6.322, 7.538], [9.786, 8.22, 6.331], [7.77, 4.099, 6.952], [8.59, 8.792, 10.114], [9.235, 4.966, 9.171], [5.249, 0.154, 9.796], [6.305, 4.276, 6.294], [5.329, 0.082, 6.575], [9.778, 6.02, 13.312], [7.97, 1.132, 6.847], [10.423, 5.112, 8.079], [2.288, 8.685, 11.707], [6.394, 1.703, 19.309], [9.636, 3.502, 20.946], [5.598, 6.954, 24.5], [3.356, 9.711, 15.887], [1.598, 10.156, 20.573], [2.52, 1.574, 19.052], [9.216, 7.625, 17.984], [10.056, 5.082, 18.705], [8.361, 1.702, 22.738], [1.641, 8.699, 24.126], [4.227, 10.45, 23.027], [9.914, 1.272, 19.605], [9.474, 3.452, 23.027], [5.402, 5.299, 20.369], [5.639, 5.197, 22.544], [1.44, 1.197, 15.741], [9.516, 6.745, 20.793], [4.263, 7.134, 20.944], [8.04, 6.948, 24.552], [2.788, 10.45, 24.551], [3.112, 5.2, 22.739], [7.456, 5.732, 17.23], [0.347, 6.952, 24.498], [1.72, 3.691, 20.471], [5.598, 3.45, 24.502], [0.39, 8.698, 22.541], [2.788, 3.45, 24.554], [1.64, 5.2, 24.126], [8.039, 10.449, 24.55], [6.893, 8.699, 24.128], [0.804, 9.647, 17.35], [1.641, 1.698, 24.126], [1.556, 7.083, 19.825], [0.389, 5.2, 22.54], [4.552, 0.84, 17.801], [2.381, 0.374, 17.295], [5.426, 7.656, 16.008], [3.111, 1.701, 22.738], [8.363, 8.699, 22.737], [8.36, 5.201, 22.736], [8.319, 6.109, 19.121], [0.507, 9.99, 13.04], [7.222, 4.412, 19.819], [3.287, 5.88, 15.654], [8.039, 3.451, 24.554], [5.639, 1.692, 22.544], [4.968, 9.319, 17.109], [0.388, 1.691, 22.542], [4.48, 1.587, 19.826], [4.541, 3.408, 20.791], [6.891, 1.698, 24.128], [6.385, 8.944, 20.51], [2.868, 8.559, 20.322], [0.556, 5.27, 20.448], [1.06, 1.829, 20.505], [8.213, 2.522, 19.798], [4.226, 3.451, 23.03], [6.451, 1.837, 17.049], [2.788, 6.949, 24.552], [5.639, 8.698, 22.544], [0.834, 4.629, 16.174], [9.477, 10.451, 23.025], [6.891, 5.2, 24.129], [3.111, 8.7, 22.737], [0.348, 3.452, 24.496], [4.226, 6.952, 23.028], [5.599, 10.451, 24.5], [0.347, 10.45, 24.498], [7.978, 10.034, 20.635], [0.527, 9.922, 15.077], [8.243, 2.625, 17.872], [9.477, 6.95, 23.025], [10.003, 9.21, 19.619], [4.435, 5.555, 18.717], [5.331, 3.325, 16.609], [7.621, 2.236, 15.381], [1.37, 6.748, 17.124], [3.538, 7.725, 14.103], [5.212, 5.454, 16.818], [2.25, 4.071, 14.444], [7.907, 7.977, 15.97], [6.834, 6.974, 20.282], [7.266, 0.523, 14.129], [1.255, 8.07, 15.111], [4.513, 10.243, 20.775], [5.744, 1.422, 12.923], [9.048, 4.074, 16.153], [9.084, 9.9, 15.086], [6.373, 10.441, 16.078], [0.81, 5.596, 13.448], [6.316, 8.978, 18.54], [3.335, 8.932, 18.447]]}, "structure_after_r2SCAN": {"cell_angstrom": [10.5, 10.5, 30.0], "elements": "O O O O Si O O Si O O O Si O O Si O O Si O O O O O O O O O O Si O Si O Si O O Si O Si O O O O Si O Si O O Si O O Si Si Si O O Si O O O O O Si Si O Si Si O Si Si Si O O O O O O O O O O O Hf Hf O Hf Hf O O O O O O O O O O O O O Hf O Hf O Hf O O O Hf O O O O Hf O O O O O Hf O Hf O Hf Hf Hf Hf Hf Hf Hf Hf O O O Hf Hf O O Hf O O O Hf O Hf Ac O O O Ac Ac Eu Ac Ac O Eu O O O Ac O O O O O", "tags": "10111101010011110011001101001001100010001001010101010111000000010100100111211111222121211122212122222212121112221111221211211111212212222222111211111111111111111111", "positions_angstrom": [[1.278, 2.187, 9.779], [8.316, 8.392, 5.624], [5.461, 3.777, 11.508], [0.121, 2.698, 12.115], [1.56, 2.378, 11.34], [8.966, 4.622, 12.679], [6.318, 6.711, 5.446], [6.117, 2.307, 11.522], [1.421, 1.264, 5.7], [6.21, 9.575, 10.534], [6.534, 1.057, 6.125], [5.37, 5.598, 6.137], [3.76, 10.061, 10.193], [4.02, 5.196, 9.934], [8.578, 7.376, 10.979], [2.723, 3.458, 11.6], [9.181, 1.003, 5.766], [1.27, 0.757, 8.997], [4.516, 7.906, 11.552], [6.42, 8.841, 13.163], [0.269, 9.429, 5.9], [5.67, 9.144, 5.932], [6.985, 7.122, 11.219], [3.312, 7.556, 9.203], [2.613, 5.385, 7.741], [7.794, 2.402, 11.852], [7.86, 4.992, 8.302], [8.038, 2.604, 7.482], [4.016, 4.533, 11.443], [3.978, 0.631, 5.9], [2.709, 4.539, 6.356], [9.293, 6.256, 10.098], [3.421, 8.505, 10.511], [3.137, 3.019, 6.654], [5.168, 0.045, 8.198], [8.206, 8.943, 8.525], [0.866, 10.138, 10.076], [0.126, 0.5, 6.283], [1.202, 4.577, 5.764], [2.591, 0.856, 8.07], [2.068, 0.961, 11.97], [9.595, 8.329, 7.946], [6.825, 8.054, 6.207], [3.818, 5.428, 12.74], [2.78, 1.459, 6.569], [5.787, 1.636, 10.061], [8.992, 4.563, 5.962], [9.145, 3.35, 11.698], [10.44, 6.802, 5.972], [9.043, 6.085, 14.76], [10.389, 5.257, 6.445], [1.265, 10.051, 11.669], [3.793, 6.082, 8.581], [9.324, 7.285, 12.418], [9.304, 3.682, 10.127], [6.072, 8.393, 11.675], [3.939, 5.173, 5.469], [8.042, 10.459, 7.959], [7.034, 8.044, 7.836], [0.086, 0.824, 7.896], [4.993, 6.322, 7.538], [9.786, 8.22, 6.331], [7.77, 4.099, 6.952], [8.569, 8.771, 10.119], [9.235, 4.966, 9.171], [5.242, 0.143, 9.783], [6.305, 4.276, 6.294], [5.329, 0.082, 6.575], [9.801, 5.959, 13.312], [7.97, 1.132, 6.847], [10.423, 5.112, 8.079], [2.153, 8.651, 11.558], [5.585, 1.679, 18.96], [8.646, 3.51, 20.562], [4.629, 6.863, 24.08], [2.659, 9.646, 15.576], [0.85, 10.083, 20.209], [1.822, 1.546, 18.78], [8.246, 7.639, 17.682], [9.268, 5.05, 18.301], [7.392, 1.612, 22.318], [0.672, 8.609, 23.707], [3.258, 10.36, 22.607], [9.198, 1.253, 19.222], [8.506, 3.362, 22.607], [4.603, 5.226, 19.99], [4.67, 5.106, 22.124], [0.954, 1.188, 15.493], [8.643, 6.642, 20.413], [3.376, 7.01, 20.563], [7.071, 6.858, 24.133], [1.82, 10.36, 24.131], [2.143, 5.11, 22.319], [6.86, 5.575, 16.768], [-0.621, 6.862, 24.079], [0.798, 3.604, 20.189], [4.629, 3.359, 24.082], [-0.578, 8.608, 22.122], [1.82, 3.359, 24.135], [0.671, 5.109, 23.707], [7.071, 10.359, 24.131], [5.924, 8.608, 23.708], [0.157, 9.644, 17.083], [0.672, 1.607, 23.707], [0.721, 7.017, 19.469], [-0.58, 5.11, 22.12], [3.825, 0.781, 17.475], [1.776, 0.314, 17.081], [4.812, 7.596, 15.688], [2.143, 1.611, 22.318], [7.394, 8.609, 22.318], [7.391, 5.111, 22.317], [7.495, 6.045, 18.706], [0.238, 9.908, 12.857], [6.341, 4.352, 19.361], [2.638, 5.718, 15.512], [7.07, 3.361, 24.134], [4.67, 1.602, 22.125], [4.308, 9.252, 16.702], [-0.581, 1.601, 22.123], [3.735, 1.518, 19.543], [3.668, 3.351, 20.435], [5.922, 1.608, 23.709], [5.663, 8.922, 20.223], [2.099, 8.465, 19.897], [-0.313, 5.216, 20.07], [0.325, 1.7, 20.171], [7.422, 2.366, 19.447], [3.257, 3.361, 22.611], [5.623, 1.811, 16.693], [1.82, 6.859, 24.132], [4.671, 8.607, 22.124], [0.39, 4.183, 15.997], [8.508, 10.36, 22.606], [5.923, 5.109, 23.709], [2.143, 8.61, 22.317], [-0.62, 3.362, 24.076], [3.258, 6.862, 22.608], [4.63, 10.361, 24.08], [-0.621, 10.36, 24.079], [7.256, 10.11, 20.368], [0.098, 9.816, 14.914], [7.433, 2.507, 17.54], [8.508, 6.86, 22.605], [9.259, 9.148, 19.189], [3.641, 5.462, 18.354], [4.324, 3.168, 16.083], [6.812, 2.309, 15.106], [0.697, 6.448, 16.799], [2.762, 7.39, 13.803], [4.6, 5.349, 16.49], [2.039, 3.544, 14.585], [7.352, 7.773, 15.406], [5.995, 6.935, 19.875], [6.939, 0.494, 13.943], [0.614, 7.935, 14.915], [3.7, 10.158, 20.432], [5.48, 1.313, 12.566], [8.544, 3.86, 15.902], [8.66, 9.847, 14.907], [5.741, 10.437, 15.803], [0.859, 5.619, 13.286], [5.447, 9.066, 18.329], [2.646, 8.867, 18.08]]}, "run_times": ["melt and quench of 2 cells with the learned potential PET-MAD, 64 runs (164 atoms): 3,180 to 7,196 s each on 4 vCPUs (AMD EPYC).", "r²SCAN relaxation in VASP, 128 runs (164 atoms): 1,221 to 12,076 s each on 16 vCPUs (AMD EPYC, Intel Xeon).", "HSE06 single point in VASP, 4 runs (164 atoms): 1,514 to 2,201 s each on 16 vCPUs (AMD EPYC)."]}